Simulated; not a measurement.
{"formula": "CuNiGeS4", "space_group": "Imma", "property": "electric field gradients and quadrupole couplings", "method": {"name": "r²SCAN", "program": "our DFT code", "known_error": "In our tests on 74 crystals, none a known magnet or with a U, 83 quadrupole couplings lay typically 10% from the measured ones, but small ones can be far off, and in four salts with nearly degenerate d orbitals Fe's Mössbauer splittings were mostly 1.6 to 3 times too large."}, "notes": ["The gradients are for atoms at rest. Vzz is the tensor's principal value of largest size. A coupling is the size of eQVzz/h, for the isotope's tabulated quadrupole moment Q (Stone, IAEA, INDC(NDS)-0833, 2021). A site's number counts its element's sites in the structure's order.", "The gradient at Ni is less sure than the known error says. In our repeats of gradients over 0.3 × 10²¹ V/m² that passed our other checks, our DFT code's and VASP's sizes differed by over a quarter at 17 of 48 sites of Ni and 12 of 44 of Ir, against 4% of all others.", "The gradients are those of the magnetic state, whose order, uneven filling of the orbitals or slight distortion can give a site a gradient or an asymmetry that the structure's symmetry forbids. Where it makes a site's atoms differ, the largest is given. An NQR line leaves out the hyperfine field of that order, which would split it.", "The remaining notes are on the crystal's structure and ground state.", "Without a U, r²SCAN can turn an insulating sulfide or selenide with moments into a metal, as r²SCAN did GaV₄S₈ in our tests, though most such metals had no gap in HSE06 either.", "r²SCAN can give a metal moments that are too large, or that the real one lacks, and can choose the wrong order."], "caution": "Some of these results are doubtful; see the notes after them.", "structure": {"cell": {"a": 6.962, "b": 7.014, "c": 9.615}, "sites": [["Cu", "4e", 0, 0.25, 0.6323], ["Ni", "4c", 0.25, 0.25, 0.25], ["Ge", "4a", 0, 0, 0], ["S", "8h", 0, 0.0223, 0.2449], ["S", "8i", 0.2403, 0.25, 0.0106]], "relaxed_in": "r²SCAN", "starting_structure": "a calculated one from the Alexandria database"}, "values": {"sites": {"Cu": {"Vzz_1e21_V_per_m2": 0.86, "asymmetry": 0.61, "Vzz_axis": "along a", "isotope": "63Cu", "quadrupole_coupling_size_MHz": 4.6, "highest_NQR_line_MHz": 2.44}, "Ni": {"Vzz_1e21_V_per_m2": -0.85, "asymmetry": 0.84, "isotope": "61Ni", "quadrupole_coupling_size_MHz": 3.33, "highest_NQR_line_MHz": 1.85}, "Ge": {"Vzz_1e21_V_per_m2": -4.31, "asymmetry": 0.17, "isotope": "73Ge", "quadrupole_coupling_size_MHz": 20.4, "highest_NQR_line_MHz": 3.4}, "S1": {"Vzz_1e21_V_per_m2": 4.21, "asymmetry": 0.39, "isotope": "33S", "quadrupole_coupling_size_MHz": 7.07, "highest_NQR_line_MHz": 3.62}, "S2": {"Vzz_1e21_V_per_m2": -2.05, "asymmetry": 0.27, "isotope": "33S", "quadrupole_coupling_size_MHz": 3.45, "highest_NQR_line_MHz": 1.74}}}, "ground_state": {"method": "r²SCAN", "program": "our DFT code", "energy_above_hull_meV_per_atom": 33, "magnetic_order": "ferromagnetic", "kind_of_order_is_decided_in_this_method": false}, "notes_on_the_results": {"notes": ["At Cu, a coarser mesh of k-points changes the gradient by 9%.", "By Löwdin's projections, Cu's d orbitals hold 9.69 electrons, and dxy + dx²−y² − (dxz + dyz)/2 − dz² is 0.00, with z along the axis of Vzz. These counts move charge from anions to cations, so they compare only between sites with like neighbours, and to about 0.03 electron. A positive imbalance makes Vzz more positive, but uneven p orbitals, which aren't counted, often outweigh it.", "At Ni, Ge, S1 and S2, a coarser mesh of k-points may change the gradient by up to a quarter, or by 0.04 × 10²¹ V/m² where it is small.", "Where the asymmetry is near 1, Vzz's sign and axis say little.", "The remaining notes are on the crystal's structure and ground state.", "The magnetic order is undecided, since the lowest states are too close to rank with confidence."]}, "run_times": {"this_property": ["Our DFT code, r²SCAN single point with electric field gradients, 2 runs (14 atoms, spin-polarised): 37 s (7×7×7 k-mesh) and 76 s (9×9×9 k-mesh) on 16 vCPUs (AMD EPYC).", "Our DFT code, r²SCAN single point (14 atoms, 8×8×8 k-mesh, spin-polarised): 65 s on 16 vCPUs (AMD EPYC).", "Together these used 47 vCPU-minutes."]}}